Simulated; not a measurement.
{"material": "amorphous SiO₂/largely crystalline HfO₂ with an oxide layer of 50% Dy and 50% Sn", "family": "dipole layers between amorphous silica and largely crystalline hafnia", "design": {"dopant": "Sn", "codopant": "Dy", "share": 50}, "added_cations_1e14_per_cm2": {"Dy": 3.63, "Sn": 3.63}, "method": "Learned potentials made this structure. NEP89 quenched the two films, and PET-MAD relaxed them, and then, with every mass set to 25 u, melted the middle of the stack at 5000 K, held it at 3200 K for 4.5 ps, cooled it to 1400 K in 9 ps and then to 100 K, and relaxed it. r²SCAN in our DFT code at 500 eV (PAW, Γ point, dipole correction) then relaxed it for up to 12 steps, towards 0.12 eV/Å. Atoms tagged 0 stayed where the potentials put them, and those tagged 2 moved as one body. The undoped stacks' and crystalline oxides' values were calculated beforehand in our DFT code, with the same PAW files. A threshold shift is the vacuum step of a blank, which is the same stack with a layer of HfO₂, less this stack's. The learned potential is poor for open 4f shells, so it melted Y in place of Dy, and only the DFT relaxation tells the two apart. There Dy is trivalent, with its 4f electrons held in the core, so their levels are left out of the gap.", "check_against_measurements": "This method missed its check: for six elements, differences between mean shifts were 0.32 V off, where 0.25 was allowed and predicting no change gives 0.44. That supports a large change's direction, and not its size. The other quantities are unchecked. Measured with Dy alone, in other stacks: about −0.25 V from a 1 nm cap, of which an unknown share reached the interface (Van Elshocht et al., Journal of Vacuum Science and Technology B 27, 209, 2009). No measured shift was compared for Sn.", "limits": "There is no silicon channel, gate metal or fixed charge, and the layer was put at the interface by hand. The potentials have no explicit long-range electrostatics. PET-MAD's energies favour large dipoles more than r²SCAN's do, so it probably exaggerates differences between layers. The slab's free faces can set its gap. The melt's height is fixed by an assumed volume for each oxide, which the added thickness mostly repeats.", "note": "This is one small glass. Its step scatters from glass to glass by 0.6 to 1.2 V, depending on the layer, so only the mean of many is a prediction. A state's shares are as our DFT code divides it among the atoms, and another division would give other shares.", "caution": "Some of these results are doubtful; see the notes after them.", "zero_of_the_shifts": "The blank only adds HfO₂ to HfO₂, which should shift nothing, yet its vacuum step lies 0.26 ± 0.05 V from that of the stack with no layer, for an unknown cause. So the zero of these shifts is unsure by about that much, and those from the blank were mostly more negative than the measured ones. This layer's mean shift is negative from the blank and positive from the stack with no layer, so the calculation doesn't show which way it moves a threshold.", "threshold_shift_of_all_cells_V": {"mean": -0.231, "standard_error": 0.069, "cells": 121, "mean_from_the_stack_with_no_layer": 0.03}, "r2SCAN": {"vacuum_step_hafnia_less_silica_eV": -2.439, "slab_gap_eV": 1.797, "highest_filled_state_shares": {"O": 0.94, "Si": 0.03, "Hf": 0.0, "Sn": 0.0, "Dy": 0.03}, "lowest_empty_state_shares": {"O": 0.55, "Si": 0.03, "Hf": 0.04, "Sn": 0.37, "Dy": 0.0}, "threshold_shift_V": 0.812, "largest_force_left_eV_per_angstrom": 0.068, "dopants": {"Dy": {"effective_coordination_number": 5.07, "oxygen_bond_angstrom": 2.253, "share_of_its_oxygens_on_Si": 0.75, "share_of_its_oxygens_on_Hf": 0.4}, "Sn": {"effective_coordination_number": 5.38, "oxygen_bond_angstrom": 2.055, "share_of_its_oxygens_on_Si": 0.2, "share_of_its_oxygens_on_Hf": 0.85}}, "Si_O_Si_bridges": 40, "oxygens_on_one_Si": 18, "O_O_bonds": 0}, "structure_from_the_learned_potentials": {"cell_angstrom": [10.5, 10.5, 29.0], "elements": "O O O Si O Si Si Si O O O O O O Si O Si Si O O O O O O Si O Si O O Si Si Si O Si O O O Si Si O O O O O O O O Si O O O Si O Si O O O O O O Si O Si O Si O Si O Si O Si O O O O O O O Hf O O O O O O Hf Hf Hf O Hf O Hf O O Hf O O O O O O O O O O Hf O O Hf O O O O Hf O Hf Hf O O O O Hf O Hf O O Hf O O O Hf Hf O O Hf Hf Hf Hf O Hf Hf O O Hf Sn O Sn O Dy Sn O O Dy Dy O Dy O O O O O Sn O O O O", "tags": "1010001111111110011110001100010101011111001110111010111000000010011100001121121121221222111112221212112112221122111122222121122111112122222122211111111111111111111111", "positions_angstrom": [[7.26, 6.448, 10.706], [4.009, 0.845, 5.603], [1.421, 3.143, 14.627], [4.506, 9.771, 5.718], [3.148, 3.468, 6.07], [2.521, 4.906, 6.667], [1.076, 6.829, 11.025], [9.196, 2.948, 9.088], [3.362, 10.001, 11.254], [2.069, 5.05, 16.418], [7.488, 1.279, 12.069], [0.582, 9.922, 11.715], [2.274, 6.541, 12.1], [7.05, 4.841, 15.888], [2.407, 1.832, 14.461], [4.399, 2.02, 7.963], [7.486, 9.611, 5.91], [4.905, 9.427, 11.092], [2.467, 3.733, 11.034], [4.927, 7.806, 11.154], [2.288, 8.738, 13.264], [7.993, 0.663, 5.768], [10.472, 0.589, 6.153], [8.596, 8.468, 5.495], [7.24, 10.402, 12.898], [4.864, 5.429, 10.41], [9.773, 7.464, 6.051], [3.448, 8.718, 5.007], [9.188, 4.302, 8.18], [2.11, 10.046, 12.307], [3.411, 1.947, 6.666], [7.177, 4.289, 14.152], [0.634, 7.739, 5.162], [0.845, 3.856, 10.934], [2.069, 1.305, 7.324], [2.16, 0.976, 13.091], [7.081, 7.389, 15.623], [9.752, 8.977, 11.584], [2.327, 7.157, 13.82], [8.014, 3.088, 10.201], [2.666, 6.396, 5.959], [0.243, 10.16, 8.548], [9.301, 8.778, 10.039], [1.142, 5.994, 14.306], [10.406, 3.873, 12.208], [9.349, 5.873, 5.978], [5.633, 9.829, 9.683], [1.034, 4.588, 15.279], [1.218, 7.878, 9.793], [8.902, 1.745, 8.046], [8.473, 5.396, 13.985], [9.834, 4.478, 6.692], [10.284, 7.416, 11.962], [6.988, 2.689, 11.456], [0.178, 2.884, 9.78], [1.863, 9.152, 6.847], [10.144, 7.732, 7.628], [6.03, 9.548, 5.137], [9.42, 3.087, 5.887], [0.948, 4.583, 6.841], [9.185, 1.55, 6.446], [3.348, 5.159, 8.024], [5.776, 6.761, 10.18], [7.209, 9.273, 7.472], [2.166, 7.961, 5.733], [4.954, 0.596, 16.459], [10.491, 8.611, 8.938], [7.463, 3.835, 12.53], [1.078, 0.036, 7.208], [4.611, 9.432, 7.316], [5.838, 8.989, 8.27], [5.655, 7.423, 8.659], [0.542, 2.748, 18.282], [5.762, 6.188, 18.265], [1.674, 4.342, 23.941], [10.086, 4.567, 16.111], [8.291, 4.138, 19.612], [4.112, 0.833, 23.991], [8.654, 6.117, 15.883], [0.54, 4.376, 20.359], [1.709, 2.596, 21.984], [8.582, 6.064, 18.094], [1.672, 0.842, 23.937], [6.925, 7.837, 23.942], [8.324, 7.783, 20.061], [5.55, 4.336, 22.468], [0.302, 4.339, 22.465], [8.218, 6.085, 23.565], [5.812, 4.308, 20.211], [4.464, 4.362, 18.546], [0.592, 6.074, 18.504], [1.992, 6.18, 19.99], [5.931, 2.584, 18.108], [4.115, 4.335, 23.992], [5.55, 0.834, 22.468], [9.363, 0.838, 23.993], [5.782, 9.901, 12.366], [1.711, 9.587, 21.983], [8.499, 9.404, 12.469], [9.366, 4.337, 23.991], [3.084, 0.787, 20.046], [8.426, 9.287, 17.986], [9.682, 2.59, 22.175], [8.264, 0.946, 19.736], [0.494, 7.896, 20.357], [8.216, 9.585, 23.567], [9.686, 9.59, 22.178], [4.433, 2.585, 22.178], [7.398, 9.68, 19.842], [3.353, 9.688, 18.152], [6.96, 6.088, 21.982], [9.684, 6.088, 22.172], [2.278, 8.059, 15.466], [5.372, 6.164, 15.608], [5.823, 7.725, 20.322], [1.808, 2.508, 19.807], [8.215, 2.587, 23.568], [4.435, 9.584, 22.175], [6.961, 9.582, 21.984], [6.925, 4.339, 23.938], [1.674, 7.836, 23.935], [5.338, 2.598, 15.89], [1.711, 6.084, 21.979], [9.731, 7.871, 18.54], [1.085, 8.697, 18.087], [4.435, 6.085, 22.175], [0.299, 0.841, 22.468], [3.413, 2.576, 18.308], [5.758, 0.957, 20.329], [3.225, 6.428, 18.198], [1.811, 9.622, 19.842], [4.545, 0.899, 18.687], [9.366, 7.835, 23.988], [10.099, 7.412, 16.446], [0.302, 7.836, 22.463], [5.553, 7.834, 22.468], [2.966, 6.084, 23.564], [2.965, 2.587, 23.566], [4.115, 7.834, 23.992], [7.171, 6.081, 19.771], [2.966, 9.584, 23.566], [6.958, 2.586, 21.985], [6.922, 0.836, 23.938], [4.584, 7.928, 18.738], [7.11, 2.537, 19.892], [0.64, 0.769, 20.318], [9.982, 4.354, 18.514], [3.121, 7.968, 20.166], [8.862, 5.419, 11.771], [1.567, 6.929, 16.912], [5.75, 5.107, 13.856], [3.915, 2.454, 14.495], [4.07, 3.59, 9.334], [4.075, 4.906, 12.329], [4.627, 4.432, 16.485], [6.859, 9.447, 16.346], [3.79, 6.474, 14.132], [0.51, 5.452, 10.388], [5.883, 9.635, 18.504], [5.435, 2.92, 11.147], [6.843, 2.75, 14.692], [3.367, 9.683, 16.126], [7.204, 10.398, 14.493], [4.788, 8.196, 16.437], [2.225, 0.708, 15.648], [3.037, 4.441, 19.96]]}, "structure_after_r2SCAN": {"cell_angstrom": [10.5, 10.5, 29.0], "elements": "O O O Si O Si Si Si O O O O O O Si O Si Si O O O O O O Si O Si O O Si Si Si O Si O O O Si Si O O O O O O O O Si O O O Si O Si O O O O O O Si O Si O Si O Si O Si O Si O O O O O O O Hf O O O O O O Hf Hf Hf O Hf O Hf O O Hf O O O O O O O O O O Hf O O Hf O O O O Hf O Hf Hf O O O O Hf O Hf O O Hf O O O Hf Hf O O Hf Hf Hf Hf O Hf Hf O O Hf Sn O Sn O Dy Sn O O Dy Dy O Dy O O O O O Sn O O O O", "tags": "1010001111111110011110001100010101011111001110111010111000000010011100001121121121221222111112221212112112221122111122222121122111112122222122211111111111111111111111", "positions_angstrom": [[7.184, 6.499, 10.701], [4.009, 0.845, 5.603], [1.26, 3.224, 14.481], [4.506, 9.771, 5.718], [3.148, 3.468, 6.07], [2.521, 4.906, 6.667], [0.999, 6.832, 10.964], [9.184, 2.952, 9.07], [3.301, 10.058, 11.121], [1.875, 5.098, 16.32], [7.472, 1.289, 11.918], [0.487, 9.924, 11.632], [2.197, 6.576, 12.041], [6.951, 4.96, 15.749], [2.264, 1.95, 14.237], [4.399, 2.02, 7.963], [7.486, 9.611, 5.91], [4.843, 9.467, 11.036], [2.416, 3.742, 11.027], [4.851, 7.85, 11.136], [2.28, 8.822, 13.128], [7.993, 0.663, 5.768], [10.472, 0.589, 6.153], [8.596, 8.468, 5.495], [7.185, 10.448, 12.779], [4.795, 5.454, 10.417], [9.773, 7.464, 6.051], [3.448, 8.718, 5.007], [9.188, 4.302, 8.18], [2.031, 10.107, 12.151], [3.411, 1.947, 6.666], [7.071, 4.371, 14.027], [0.634, 7.739, 5.162], [0.798, 3.863, 10.922], [2.069, 1.305, 7.324], [2.044, 1.068, 12.884], [6.938, 7.534, 15.422], [9.664, 8.968, 11.511], [2.233, 7.239, 13.697], [7.988, 3.176, 10.158], [2.666, 6.396, 5.959], [0.243, 10.16, 8.548], [9.234, 8.759, 9.968], [1.012, 6.099, 14.218], [10.367, 3.914, 12.199], [9.349, 5.873, 5.978], [5.64, 9.845, 9.667], [0.874, 4.66, 15.136], [1.19, 7.898, 9.768], [8.902, 1.745, 8.046], [8.343, 5.502, 13.796], [9.834, 4.478, 6.692], [10.206, 7.412, 11.894], [6.935, 2.707, 11.366], [0.143, 2.86, 9.794], [1.863, 9.152, 6.847], [10.144, 7.732, 7.628], [6.03, 9.548, 5.137], [9.42, 3.087, 5.887], [0.948, 4.583, 6.841], [9.185, 1.55, 6.446], [3.348, 5.159, 8.024], [5.698, 6.787, 10.181], [7.209, 9.273, 7.472], [2.166, 7.961, 5.733], [4.781, 0.716, 16.22], [10.464, 8.622, 8.913], [7.381, 3.857, 12.442], [1.078, 0.036, 7.208], [4.611, 9.432, 7.316], [5.838, 8.989, 8.27], [5.655, 7.423, 8.659], [0.319, 2.879, 18.042], [5.575, 6.348, 17.964], [1.434, 4.488, 23.688], [9.904, 4.676, 15.938], [8.044, 4.265, 19.316], [3.873, 0.979, 23.738], [8.504, 6.276, 15.642], [0.284, 4.501, 20.109], [1.469, 2.742, 21.731], [8.396, 6.219, 17.877], [1.433, 0.988, 23.684], [6.685, 7.983, 23.688], [8.105, 7.912, 19.837], [5.31, 4.482, 22.214], [0.062, 4.485, 22.212], [7.978, 6.232, 23.312], [5.576, 4.467, 19.952], [4.208, 4.517, 18.305], [0.379, 6.205, 18.285], [1.775, 6.344, 19.754], [5.715, 2.699, 17.874], [3.875, 4.481, 23.738], [5.31, 0.981, 22.216], [9.123, 0.984, 23.74], [5.687, 9.974, 12.327], [1.471, 9.733, 21.73], [8.401, 9.393, 12.382], [9.126, 4.483, 23.738], [2.864, 0.923, 19.794], [8.235, 9.437, 17.784], [9.442, 2.736, 21.922], [8.034, 1.092, 19.526], [0.267, 8.046, 20.119], [7.977, 9.731, 23.314], [9.447, 9.736, 21.924], [4.194, 2.731, 21.925], [7.194, 9.819, 19.614], [3.154, 9.828, 17.898], [6.72, 6.234, 21.729], [9.445, 6.234, 21.919], [2.121, 8.157, 15.298], [5.252, 6.286, 15.468], [5.594, 7.84, 20.069], [1.574, 2.646, 19.555], [7.976, 2.733, 23.315], [4.195, 9.73, 21.922], [6.721, 9.728, 21.731], [6.685, 4.485, 23.685], [1.435, 7.982, 23.682], [5.163, 2.72, 15.68], [1.471, 6.23, 21.726], [9.53, 8.01, 18.317], [0.9, 8.805, 17.865], [4.195, 6.231, 21.922], [0.059, 0.987, 22.215], [3.197, 2.726, 18.085], [5.524, 1.116, 20.088], [3.038, 6.556, 17.975], [1.598, 9.77, 19.588], [4.328, 1.037, 18.441], [9.127, 7.981, 23.735], [9.93, 7.559, 16.226], [0.062, 7.982, 22.21], [5.313, 7.98, 22.215], [2.726, 6.23, 23.31], [2.725, 2.733, 23.313], [3.875, 7.98, 23.739], [6.954, 6.228, 19.505], [2.726, 9.73, 23.312], [6.719, 2.732, 21.732], [6.682, 0.982, 23.685], [4.374, 8.08, 18.492], [6.878, 2.679, 19.642], [0.412, 0.908, 20.062], [9.762, 4.486, 18.249], [2.905, 8.123, 19.926], [8.776, 5.397, 11.609], [1.366, 7.015, 16.687], [5.648, 5.181, 13.736], [3.754, 2.626, 14.237], [4.03, 3.582, 9.319], [3.955, 4.911, 12.296], [4.455, 4.546, 16.268], [6.693, 9.577, 16.152], [3.67, 6.537, 14.059], [0.465, 5.444, 10.331], [5.678, 9.782, 18.296], [5.384, 2.903, 11.069], [6.728, 2.839, 14.589], [3.21, 9.794, 15.873], [7.189, 10.531, 14.368], [4.632, 8.34, 16.222], [2.1, 0.837, 15.433], [2.788, 4.596, 19.723]]}, "notes_on_the_results": {"known_limit": "Where our DFT code holds a lanthanide's 4f shell in the core, it uses pslibrary's PAW files with an added f projector. That projector was set by agreement with VASP, so a repeat in VASP isn't wholly independent. "}, "run_times": ["melt and quench of 2 cells with the learned potential PET-MAD, 64 runs (166 atoms): 2,540 to 7,335 s each on 4 vCPUs (AMD EPYC, Intel Xeon).", "r²SCAN relaxation in our DFT code, 127 runs (166 atoms): 110 to 2,167 s each on 16 vCPUs (AMD EPYC, Intel Xeon).", "HSE06 single point in our DFT code, 3 runs (166 atoms): 571 to 743 s each on 16 vCPUs (AMD EPYC)."]}